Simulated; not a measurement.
{"formula": "Y4Si2O7S3", "space_group": "I4_1/amd", "property": "point defect", "of": {"defect": "F on O's site", "site": ["O", "16h", 0, 0.0178, 0.1738]}, "method": {"name": "r²SCAN supercell at one k-point, searched from several starting structures in PBEsol, corrected for its size, and set against HSE06's band edges", "program": "VASP 6.6.1, with our DFT code for the band edges and the permittivity, and pydefect 0.10.1 for the correction"}, "notes": ["The remaining notes are on the crystal's structure and ground state.", "The gap in r²SCAN is typically 20 to 30% too narrow, by our tests."], "values": {"host_band_gap_eV": 3.53, "stable_charges": [1, -1], "transition_levels": [{"charges": "+1/-1", "above_valence_band_eV": 3.29, "below_conduction_band_eV": 0.24}], "formation_energy_with_fermi_level_at_valence_band_top_eV": {"+1": -1.19, "-1": 5.39}, "formation_energy_with_fermi_level_in_mid_gap_eV": 0.58, "growth_for_these_energies": {"favours_the_defect": "most", "chemical_potentials_from_elements_at_0_K_eV": {"F": -4.87, "O": -4.53}, "in_equilibrium_with": ["elemental Si", "solid SiO₂ from the Materials Project", "solid YSF from the Materials Project", "solid Y₃Si₃O₁₀F from the Materials Project"]}}, "structure": {"origin_choice": 2, "cell": {"a": 11.674, "c": 13.638}, "sites": [["Y", "16g", 0.1718, 0.4218, 0.875], ["Y", "16h", 0, 0.0136, 0.3409], ["Si", "16h", 0, 0.1249, 0.0961], ["O", "8e", 0, 0.25, 0.1482], ["O", "16h", 0, 0.0178, 0.1738], ["O", "32i", 0.1224, 0.1089, 0.0415], ["S", "4a", 0, 0.75, 0.125], ["S", "4b", 0, 0.25, 0.375], ["S", "16f", 0.3535, 0, 0]], "relaxed_in": "r²SCAN", "starting_structure": "a measured one from the Crystallography Open Database"}, "ground_state": {"method": "r²SCAN", "program": "our DFT code", "energy_above_hull_meV_per_atom": 0, "magnetic_order": "none"}, "notes_on_the_results": {"notes": ["Charges from +1 to −1 were calculated, in a supercell of 64 atoms whose images lie 10.7 Å apart. There, at one mean-value k-point, away from Γ, VASP relaxed 13 defect structures with PBEsol, and then, with r²SCAN, the best at each charge that the defect held. A relaxation stops, often at its first step in the second functional, once it is predicted to gain under 4 meV more in the first or 8 meV in the second, and that gain is counted. One that runs out of steps may have up to 50 meV left. The size correction (after Kumagai and Oba) uses a static permittivity of 16.4 to 19.5 by axis. Of three sites it is on the one that is lowest at a charge of +1, by 0.58 and 1.61 eV in PBEsol. Its other charges were started only there, and on another site its levels may differ.", "Aligned by the mean electrostatic potential, HSE06's valence-band top lies 0.43 eV below r²SCAN's, and its conduction-band bottom 0.13 eV above r²SCAN's, whose gap is 2.97 eV with the supercell's settings. Unless it is said below, a deep level stays put while those edges move, so its depth changes by that edge's shift.", "The level (+1/−1) takes more than one electron at once (negative U), and there the charge 0 lies 0.18 eV higher by a hydrogen-like estimate.", "At a charge of +1, it has 3 Y at 2.23 to 2.34 Å, 3 O at 2.63 to 2.72 Å and 1 Si at 2.68 Å, where O had 1 Si at 1.64 Å, 3 Y at 2.28 to 2.39 Å and 3 O at 2.54 to 2.86 Å, and one Si atom has moved 0.9 Å away from the defect's site. At a charge of −1, it has 2 Y at 2.10 to 2.29 Å and 1 S at 2.52 Å, where O had 1 Si at 1.64 Å and 3 Y at 2.28 to 2.39 Å (of which 2 Y are now 3.37 to 4.72 Å away and 1 Si is now 2.72 Å away), and lies 2.4 Å off the site, and one S atom has moved 0.7 Å away from the defect's site.", "F₂ and O₂ are taken as no richer than at 1000 K and 1 bar, and all else is at 0 K. With the Fermi level less than 1.19 eV above the valence-band top its energy is below zero, so it would form until it had pushed the Fermi level back.", "At a charge of −1 it has moved so far that it is really an interstitial beside a vacancy. Only the nearest neighbours are listed, so longer bonds may be left out. HSE06 often makes so wide a gap too narrow, by a few tenths of an eV or, in the widest, by over 2 eV, so levels may lie further from one edge or both than is given, and one just inside the true gap may be missed. The edges' error also passes into the formation energies of charged states, and of those with a shallow or localised carrier."], "on_the_method": {"known_error": "Twenty donors' levels were 0.15 eV from measured ones on average, but the seven deeper than 0.1 eV were 0.4 off and the worst 1.4; formation energies were 0.5 eV off for Schottky and Frenkel pairs, nearly all in halides, and a like calculation of neutral oxygen vacancies was 0.8 eV off."}}, "run_times": {"this_property": ["Our DFT code, r²SCAN single point (64 atoms, 16 k-points): 24 s on 4 vCPUs (Intel Xeon 6975P-C).", "Our DFT code, HSE06 single point with band energies (64 atoms, 16 k-points, bands at 1 k-point): 4.5 min on 32 vCPUs (AMD EPYC).", "Our DFT code, r²SCAN single point with band energies (64 atoms, 3×3×3 k-mesh, bands at 4 k-points): 14 s on 16 vCPUs (AMD EPYC).", "Our DFT code, r²SCAN DFPT Γ-point phonons, permittivity and Born charges with their ground state (64 atoms, 16 k-points, further k-points of its own for the field's response): 3.7 min on 16 vCPUs (AMD EPYC).", "pydefect, finite-size charge corrections, 12 runs: 2 to 3 s each on 4 vCPUs (AMD EPYC), summing to 28 s.", "Its runs, timed or not, include those on the perfect crystal, and any on an element, but not those behind its hull of competing phases."]}}